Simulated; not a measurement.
{"formula": "Rb2InCrI6", "space_group": "I4/m", "property": "relaxed structure and formation energy", "method": {"name": "r²SCAN+U+rVV10 (U = 1 eV on Cr)", "program": "our DFT code", "known_error": "On oxides and halides with a U in our tests, it missed measured formation enthalpies by 0.03 eV per atom and volumes by 2% on average. Its competing phases and elements may have used any of our builds. Put on one zero, their energies agreed within 0.13 meV per atom in nine of ten, but about one magnetic run in fifty ended in another state."}, "notes": ["A learned potential took the relaxation's first steps, and DFT finished it. No distortion of lower symmetry was looked for, except any that an order of spins or orbitals brings, so the crystal may be unstable against one.", "The values with spin–orbit coupling rest on a further run, with no atom moved and the spins started along c. All the others leave it out. In our tests on six compounds, our DFT code and VASP differed by 0.01 eV per atom on average in the coupling's effect on the formation energy.", "The hull is built from a list of measured and predicted phases of these elements, in the same method. Most of those were relaxed by a learned potential and then loosely by DFT, which in a few left the potential's cell as it was.", "The energies of the metals with a U, and of O₂, F₂ and Cl₂, each have a shift that is fitted to measured formation enthalpies.", "A label such as I1 counts that element's sites, in the structure's order.", "The formation energy is relative to bcc Rb, fcc In, Cr's fitted energy and solid I₂.", "Our list of phases has no other structure of this formula, so none was compared.", "r²SCAN+U+rVV10 can choose the wrong magnetic order, or give one to a crystal that really has none."], "caution": "Some of these results are doubtful; see the notes after them.", "structure": {"cell": {"a": 8.087, "c": 12.075}, "sites": [["Rb", "4d", 0, 0.5, 0.25], ["In", "2a", 0, 0, 0], ["Cr", "2b", 0, 0, 0.5], ["I", "4e", 0, 0, 0.2518], ["I", "8h", 0.2054, 0.3202, 0]], "relaxed_in": "r²SCAN+U+rVV10 (U = 1 eV on Cr)", "before_relaxation": {"source": "a calculated one from the Alexandria database", "space_group": "R-3", "cell": {"a": 8.615, "c": 20.064}, "sites": [["Rb", "6c", 0, 0, 0.2552], ["In", "3a", 0, 0, 0], ["Cr", "3b", 0, 0, 0.5], ["I", "18f", 0.0373, 0.454, 0.246]]}}, "values": {"formation_energy_eV_per_atom": -1.003, "energy_above_hull_meV_per_atom": 45, "band_gap_eV": 0.0, "states_at_fermi_level_per_eV_per_atom": 0.1, "unenhanced_sommerfeld_coefficient_mJ_per_K2_per_mol_of_atoms": 0.23, "density_g_per_cm3": 4.62, "volume_Å3_per_atom": 39.48, "magnetic_order": "antiferromagnetic", "kind_of_order_is_decided_in_this_method": true, "net_moment_μB_per_formula_unit": 0.0, "formation_energy_with_spin_orbit_eV_per_atom": -0.99, "band_gap_with_spin_orbit_eV": 0.0, "states_at_fermi_level_with_spin_orbit_per_eV_per_atom": 0.1, "dimensions_of_bonding": 3, "is_polar": false, "nearest_neighbours_Å": {"Cr–I": 2.79, "In–I": 3.04, "Rb–I": 3.74}, "neighbours": {"Rb": "8 I (4 at 3.74 and 4 at 4.04 Å) [4 more I at 4.64 Å]", "In": "6 I (2 at 3.04 and 4 at 3.08 Å) [InI₆ octahedron]", "Cr": "6 I (4 at 2.79 and 2 at 3.00 Å) [CrI₆ octahedron]", "I1": "1 Cr at 3.00 Å, 1 In at 3.04 Å (Cr–I–In 180°) and 4 Rb at 4.04 Å", "I2": "1 Cr at 2.79 Å, 1 In at 3.08 Å (Cr–I–In 154°) and 2 Rb at 3.74 Å"}, "lowest_mixture_of_other_formulas": [{"formula": "RbCrI3", "space_group": "P2_1/c", "share_of_atoms": 0.5, "formation_energy_eV_per_atom": -1.035, "structure_is_from": "our own calculations"}, {"formula": "RbInI3", "space_group": "P-1", "share_of_atoms": 0.5, "formation_energy_eV_per_atom": -1.061, "structure_is_by_analogy": true}], "energy_above_that_mixture_meV_per_atom": 45}, "notes_on_the_results": {"notes": ["The states at the Fermi level are averaged over about 0.1 eV. Its bands overlap so little that this average may be what gives it most of them, so they and the Sommerfeld coefficient are only rough.", "The crystal's relaxation began in space group R-3 with 10 atoms in the primitive cell, and didn't keep that symmetry, though it ended within 0.03 Å of some that it had lacked.", "Through its 6 I, In shares corners with 6 Cr. Through its 6 I, Cr shares corners with 6 In. That count leaves out Rb.", "Occupations of the d shells' natural orbitals, out of 1 for each spin, with U = 1 eV on Cr: Cr, majority 0.99 × 3, 0.85, 0.54 and minority 0.15, 0.11, 0.04 × 3.", "The electrons with a U may settle in several states, and this is the lowest that a search found in this cell.", "It has no gap, as the valence and conduction bands overlap, by at least 0.12 eV.", "With spin–orbit coupling it has no gap, as the valence and conduction bands overlap by at least 0.14 eV. Without it there is none, as they overlap by at least 0.12 eV. The two overlaps come from different k-points, so a change in them needn't all be the coupling's.", "The crystal comes out as a metal with its U, which suits insulators: a U favours moments, and an order of charges or orbitals that would open a gap can be missed."]}, "run_times": {"relaxation_and_ground_state": ["The learned potential PET-OMat, first guess at the structure, which DFT may not use (10 atoms): 11 s on 4 vCPUs (AMD EPYC).", "Our DFT code, r²SCAN+U+rVV10 single point (10 atoms, 3×3×3 k-mesh, spin-polarised): 18 s on 4 vCPUs (Intel Xeon).", "Our DFT code, r²SCAN+U+rVV10 single point, 15 runs (spin-polarised): from 5 s (10 atoms, 4×4×4 k-mesh, light settings) to 37 s (20 atoms, 32 k-points, light settings) on 16 vCPUs, summing to 4.3 min.", "Our DFT code, r²SCAN+U+rVV10 relaxation, 12 runs (spin-polarised): from 23 s (10 atoms, 98 k-points, 2 steps) to 6.9 min (20 atoms, 60 k-points, 13 steps) on 16 vCPUs, summing to 24 min.", "Our DFT code, r²SCAN+U+rVV10 search for the lowest filling of the orbitals, 2 runs (spin-polarised, light settings): 82 s (10 atoms, 8 k-points) and 2.4 min (20 atoms, 4 k-points) on 4 vCPUs (Intel Xeon).", "Our DFT code, r²SCAN+U+rVV10 single point with band energies, 3 runs (20 atoms, 108 k-points, spin-polarised): from 2.9 min (bands at 51 k-points) to 4.9 min (bands at 132 k-points) on 16 vCPUs (Intel Xeon), summing to 11 min.", "Our DFT code, r²SCAN+U+rVV10 single point with density of states (20 atoms, 24 k-points, 192-point k-mesh for the density of states, spin-polarised): 2.0 min on 16 vCPUs (Intel Xeon).", "Our DFT code, r²SCAN+U+rVV10+SOC single point with density of states (20 atoms, 24 k-points, 192-point k-mesh for the density of states): 1.9 min on 16 vCPUs (AMD EPYC).", "Our DFT code, r²SCAN+U+rVV10+SOC single point with band energies (20 atoms, 24 k-points, bands at 12 k-points): 2.5 min on 16 vCPUs (Intel Xeon).", "Together these used 12 vCPU-hours."]}}